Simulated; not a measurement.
{"formula": "La2Ir4Ge3Sb", "space_group": "P-4m2", "property": "optical response and colour of a metal", "method": {"name": "r²SCAN", "program": "dft", "known_error": "In our tests on 21 metals, its reflectance near 633 nm missed the measured one by 4 percentage points in the median, but by 19 to 28 in copper, TiN and AuAl₂, and in an earlier test by 38 in VN."}, "notes": ["The spectrum is that of independent particles, without local fields or spin–orbit coupling. The free electrons' damping isn't calculated, but taken as 0.1 eV. The transitions between bands are smeared by 0.1 eV, and their lifetimes, which would smooth peaks and dips, are left out.", "A reflectance is a flat surface's at normal incidence, and the colour is that of its mirror reflection in daylight. They and ε are means over polarisations. The film is free-standing and has that mean ε, and the sunlight is AM1.5G. The sphere is far smaller than the wavelength, and a value for a range is a mean over photon energy.", "r²SCAN misplaces the f levels of La, so the transitions from or to them are unreliable.", "The lowest plasmon is taken as the first energy at which ε₁ rises through zero with an ε₂ under 2, or under 5 if that zero is sharp. The strongest peak of energy loss can lie far higher. Over 8 eV ε₁ often grazes zero, so the plasmon can be many eV wide, and another zero could have counted. Its energy hasn't been tested against measurement."], "structure": {"cell": {"a": 4.346, "c": 10.292}, "sites": [["La", "2g", 0, 0.5, 0.2482], ["Ir", "1a", 0, 0, 0], ["Ir", "1b", 0.5, 0.5, 0], ["Ir", "2g", 0, 0.5, 0.6341], ["Ge", "1c", 0.5, 0.5, 0.5], ["Ge", "2g", 0, 0.5, 0.8736], ["Sb", "1d", 0, 0, 0.5]], "relaxed_in": "r²SCAN", "starting_structure": "a calculated one from the Alexandria database"}, "values": {"unscreened_plasma_energy_of_free_electrons_eV": 3.55, "least_unscreened_plasma_energy_over_polarisations_eV": 1.43, "polarisation_of_plasmon_and_onset": "across c", "lowest_plasmon_eV": 15.19, "interband_onset_eV": null, "reflectance_percent": {"450 nm": 42, "550 nm": 48, "633 nm": 48, "650 nm": 48}, "permittivity_at_633_nm": {"ε1": 2.2, "ε2": 15}, "interband_ε2": {"0.5 eV": 28, "0.75 eV": 40, "1 eV": 32, "1.25 eV": 33, "1.5 eV": 24, "2 eV": 15, "3 eV": 12, "5 eV": 9.9}, "colour_CIELAB": {"L*": 74, "a*": -2, "b*": 5, "C*": 5}, "sunlight_absorbed_by_an_opaque_piece_percent": 47, "daylight_through_a_10_nm_film_percent": 29, "width_of_hyperbolic_range_eV": 0.2, "absorption_of_a_small_sphere_in_water_um2_per_um3": {"400 to 700 nm": 16, "700 to 1350 nm": 5.7}, "mean_interband_ε2_from_800_to_2500_nm": 32}, "ground_state": {"method": "r²SCAN", "program": "dft", "energy_above_hull_meV_per_atom": 20, "magnetic_order": "none"}, "notes_on_the_results": {"notes": ["The free electrons' plasma energy is 3.55 eV (4.2 across c and 1.4 along c). The plasmon is given for light polarised across c, where the crystal conducts best. That polarisation's ε₁ first rises through zero at 1.01 eV, but with an ε₂ of 19 that is too damped to count as a plasmon. The lowest zero that is sharp, or has little loss, is the plasmon at 15.19 eV.", "Up to 8 eV, the mean ε₂ of the transitions between bands has local peaks of 44 at 0.8 eV and 11 at 4.7 eV. For light polarised across c, the ε₂ of the transitions between bands is already over 1 at 0.3 eV, the lowest energy that is looked at, so no onset is given. A clear window, in which it stays under 1 just above the plasmon, is looked for only where the plasmon lies under 5 eV.", "At 633 nm, by axis, ε is 4.3 + 16i across c and −2.0 + 15i along c. Depending on the polarisation, it reflects 46% across c and 51% along c, a contrast of 6 points by the unrounded values.", "The absorption of a small sphere of it in water has no strong, clear peak between 0.5 and 5 eV, but rises to 45 μm² per μm³ by 5 eV. The sphere's plasmon needs ε₁ near −3.5 and a small ε₂.", "From 0.3 eV, the lowest energy that is looked at, to 0.50 eV the crystal is hyperbolic: ε₁ is negative for one polarisation and positive for another, and in both larger in size than ε₂. The loss matters least at 0.43 eV, where ε is −63 + 47i across c and 48 + 36i along c. Its upper end is set by the negative ε₁, and just beyond it ε is −37 + 38i across c."]}, "run_times": {"this_property": ["r²SCAN single point with independent-particle optics (10 atoms, 294 k-points, 147-point k-mesh for the optics, 177 bands, k·p interpolation between the k-points): 2.6 min on 4 vCPUs (AMD EPYC)."]}}